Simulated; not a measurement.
{"formula": "NaB15", "space_group": "Imma", "property": "formation and cohesive energy", "units": {"formation energy": "eV per atom", "cohesive energy": "eV per atom"}, "notes": ["These energies are for 0 K, without zero-point motion, and without spin–orbit coupling unless their method names it.", "The starting structure is a calculated one from the Materials Project, with 32 atoms in the primitive cell.", "A method without structure_from relaxed the crystal itself. Its time sums all of its runs on this crystal, with any search of magnetic orders. A method with structure_from starts from that ground state, whose runs its time leaves out, and so does one with relaxed_again_from, which then relaxes the crystal by its own method. Runs on elements and free atoms, which many crystals share, are mostly left out too. Machines differ, so like runs' times can differ severalfold. K-points are counted before symmetry."], "calculated": {"the local density approximation": [{"method": "LDA", "program": "our DFT code", "notes": ["Its PAW files were made for PBE, and in tests two programs' LDA formation energies typically differed by 0.01 eV per atom, and by 0.02 in oxides."], "values": {"formation energy": -0.045}, "vCPU_hours": 0.61, "longest_run": "Our DFT code, LDA single point with band energies (32 atoms, 192 k-points, bands at 161 k-points): 43 s on 16 vCPUs (Intel Xeon)"}], "GGAs": [{"method": "AM05", "program": "VASP 6.6.1", "values": {"formation energy": -0.029}}, {"method": "BLYP", "program": "our DFT code", "values": {"formation energy": -0.097}, "vCPU_hours": 0.82, "longest_run": "Our DFT code, BLYP single point with band energies (32 atoms, 192 k-points, bands at 514 k-points): 2.1 min on 16 vCPUs (Intel Xeon)"}, {"method": "PBE", "program": "VASP 6.6.1", "values": {"formation energy": -0.051}}, {"method": "PBE", "program": "our DFT code", "values": {"formation energy": -0.051}, "vCPU_hours": 0.76, "longest_run": "Our DFT code, PBE single point with band energies (32 atoms, 192 k-points, bands at 518 k-points): 96 s on 16 vCPUs (Intel Xeon)"}, {"method": "PBEsol", "program": "our DFT code", "values": {"formation energy": -0.04}, "vCPU_hours": 0.4, "longest_run": "Our DFT code, PBEsol single point with band energies (32 atoms, 192 k-points, bands at 519 k-points): 28 s on 16 vCPUs (Intel Xeon)"}, {"method": "PBEsol", "program": "VASP 6.6.1", "values": {"formation energy": -0.04}}, {"method": "revPBE", "program": "our DFT code", "values": {"formation energy": -0.051}, "vCPU_hours": 0.65, "longest_run": "Our DFT code, revPBE single point with band energies (32 atoms, 192 k-points, bands at 516 k-points): 81 s on 16 vCPUs (Intel Xeon)"}, {"method": "RPBE", "program": "our DFT code", "values": {"formation energy": -0.051}, "vCPU_hours": 0.44, "longest_run": "Our DFT code, RPBE single point with band energies (32 atoms, 192 k-points, bands at 516 k-points): 27 s on 16 vCPUs (AMD EPYC)"}], "GGAs with dispersion forces": [{"method": "BEEF-vdW", "program": "VASP 6.6.1", "values": {"formation energy": -0.058}}, {"method": "optB86b-vdW", "program": "VASP 6.6.1", "values": {"formation energy": -0.064}}, {"method": "optB88-vdW", "program": "VASP 6.6.1", "values": {"formation energy": -0.083}}, {"method": "PBE+D3", "program": "our DFT code", "values": {"formation energy": -0.057}, "vCPU_hours": 0.45, "longest_run": "Our DFT code, PBE+D3 single point with band energies (32 atoms, 192 k-points, bands at 519 k-points): 28 s on 16 vCPUs (Intel Xeon)"}, {"method": "rev-vdW-DF2", "program": "VASP 6.6.1", "values": {"formation energy": -0.06}}, {"method": "revPBE+D3", "program": "our DFT code", "values": {"formation energy": -0.063}, "vCPU_hours": 0.37, "longest_run": "Our DFT code, revPBE+D3 single point with band energies (32 atoms, 192 k-points, bands at 518 k-points): 21 s on 16 vCPUs (AMD EPYC)"}, {"method": "rVV10", "program": "VASP 6.6.1", "values": {"formation energy": -0.068}}, {"method": "vdW-DF-cx", "program": "VASP 6.6.1", "values": {"formation energy": -0.055}}, {"method": "vdW-DF2", "program": "VASP 6.6.1", "values": {"formation energy": -0.108}}, {"method": "vdW-DF3-opt2", "program": "VASP 6.6.1", "values": {"formation energy": -0.058}}], "meta-GGAs": [{"method": "LAK", "program": "VASP 6.6.1", "values": {"formation energy": -0.08}}, {"method": "MS2", "program": "VASP 6.6.1", "values": {"formation energy": -0.072}}, {"method": "revTPSS", "program": "VASP 6.6.1", "notes": ["In our tests this functional took one or more elements, which it isn't run on, to energies that seem too low by over 0.1 eV per atom. A compound could do the same."], "values": {"formation energy": -0.047}}, {"method": "r²SCAN", "program": "our DFT code", "values": {"formation energy": -0.075, "cohesive energy": 5.95}, "vCPU_hours": 0.5, "longest_run": "Our DFT code, r²SCAN single point with band energies (32 atoms, 192 k-points, bands at 517 k-points): 44 s on 16 vCPUs (AMD EPYC)"}, {"method": "r²SCAN", "program": "VASP 6.6.1", "values": {"formation energy": -0.081, "cohesive energy": 5.93}}, {"method": "r²SCAN", "program": "ABINIT 10.8.3", "values": {"formation energy": -0.075}}, {"method": "r²SCAN+D3", "program": "our DFT code", "values": {"formation energy": -0.078}, "vCPU_hours": 0.51, "longest_run": "Our DFT code, r²SCAN+D3 single point with band energies (32 atoms, 192 k-points, bands at 517 k-points): 32 s on 16 vCPUs (Intel Xeon)"}, {"method": "r²SCAN+D4", "program": "our DFT code", "values": {"formation energy": -0.072}, "vCPU_hours": 0.43, "longest_run": "Our DFT code, r²SCAN+D4 single point with band energies (32 atoms, 192 k-points, bands at 517 k-points): 30 s on 16 vCPUs (AMD EPYC)"}, {"method": "r²SCAN+rVV10", "program": "our DFT code", "values": {"formation energy": -0.074, "cohesive energy": 6.05}, "vCPU_hours": 0.56, "longest_run": "Our DFT code, r²SCAN+rVV10 single point with band energies (32 atoms, 192 k-points, bands at 517 k-points): 47 s on 16 vCPUs (Intel Xeon)"}, {"method": "r²SCAN-L", "program": "VASP 6.6.1", "notes": ["In our tests this functional took one or more elements, which it isn't run on, to energies that seem too low by over 0.1 eV per atom. A compound could do the same."], "values": {"formation energy": -0.082}}, {"method": "SCAN", "program": "VASP 6.6.1", "values": {"formation energy": -0.074}}], "hybrid functionals": [{"method": "B3LYP", "program": "our DFT code", "values": {"formation energy": -0.096}, "vCPU_hours": 1.4, "longest_run": "Our DFT code, B3LYP relaxation (32 atoms, 45 k-points, 9 steps): 87 s on 16 vCPUs (Intel Xeon)"}, {"method": "HSE06", "program": "our DFT code", "values": {"formation energy": -0.053}, "vCPU_hours": 1.8, "longest_run": "Our DFT code, r²SCAN single point with band energies (32 atoms, 192 k-points, bands at 515 k-points): 91 s on 16 vCPUs (AMD EPYC)"}, {"method": "HSE06", "program": "VASP 6.6.1", "values": {"formation energy": -0.053}}, {"method": "HSE06+D3", "program": "our DFT code", "values": {"formation energy": -0.063}, "vCPU_hours": 1.3, "longest_run": "Our DFT code, HSE06 single point with band energies (32 atoms, 75 k-points, bands at 10 k-points): 57 s on 16 vCPUs (Intel Xeon)"}, {"method": "HSEsol", "program": "our DFT code", "values": {"formation energy": -0.047}, "vCPU_hours": 4.6, "longest_run": "Our DFT code, HSEsol single point with band energies (32 atoms, 75 k-points, bands at 14 k-points): 5.2 min on 16 vCPUs (Intel Xeon)"}, {"method": "PBE0", "program": "our DFT code", "values": {"formation energy": -0.053}, "vCPU_hours": 1.8, "longest_run": "Our DFT code, PBE0 relaxation (32 atoms, 45 k-points, 7 steps): 3.5 min on 16 vCPUs (Intel Xeon)"}, {"method": "r²SCAN0", "program": "our DFT code", "values": {"formation energy": -0.07}, "vCPU_hours": 1.6, "longest_run": "Our DFT code, r²SCAN0 relaxation (32 atoms, 45 k-points, 8 steps): 2.6 min on 16 vCPUs (Intel Xeon)"}, {"method": "r²SCANh", "program": "our DFT code", "values": {"formation energy": -0.073}, "vCPU_hours": 2.3, "longest_run": "Our DFT code, r²SCANh single point with band energies (32 atoms, 75 k-points, bands at 11 k-points): 1.8 min on 16 vCPUs (Intel Xeon)"}]}, "without_a_value": [{"methods": ["OFR2 in VASP"], "why": "Our set-up doesn't run it."}]}